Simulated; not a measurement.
{"formula": "HfPd8Sn2", "space_group": "C2/m", "property": "Mössbauer parameters", "of": {"nucleus": "119Sn"}, "method": {"name": "r²SCAN", "program": "dft", "known_error": "In our tests its isomer shifts missed 27 measured ones by 0.12 mm/s on average, and its splittings were typically a quarter off, and too large for tin(II)."}, "notes": ["The parameters are for atoms at rest. Velocities are for the γ ray of 23.87 keV. The splitting has the sign of eQVzz, for the excited level's tabulated quadrupole moment Q of −132 mb (Stone, IAEA, INDC(NDS)-0833, 2021).", "The isomer shift is against CaSnO₃ or SnO₂, from the density at the nucleus by a straight line that is fitted to the measured shifts of 27 sites. How well it ranks similar crystals hasn't been tested.", "Spin–orbit coupling is left out, which can move the gradients at and beside Hf and Sn. In our tests it moved some heavy elements' by next to nothing, and Bi's in Bi₂Se₃ by over half.", "Where the asymmetry is near 1, the signs and Vzz's axis say little."], "structure": {"cell": {"a": 14.455, "b": 4.082, "c": 6.515, "beta": 110.49}, "sites": [["Hf", "2a", 0, 0, 0], ["Pd", "4i", 0.0953, 0, 0.4511], ["Pd", "4i", 0.1754, 0, 0.9216], ["Pd", "4i", 0.3546, 0, 0.7973], ["Pd", "4i", 0.464, 0, 0.2641], ["Sn", "4i", 0.2914, 0, 0.3376]], "relaxed_in": "r²SCAN", "starting_structure": "a calculated one from the Alexandria database"}, "values": {"sites": {"Sn": {"isomer_shift_mm_per_s": 1.61, "quadrupole_splitting_mm_per_s": -0.91, "Vzz_1e21_V_per_m2": 9.88, "asymmetry": 0.84, "Vzz_axis": "at 80° to its shortest bond (to Pd)"}}}, "ground_state": {"method": "r²SCAN", "program": "dft", "energy_above_hull_meV_per_atom": 76, "magnetic_order": "none"}, "notes_on_the_results": {"notes": ["By Löwdin's projections, Sn's valence shell holds 1.37 s and 2.67 p electrons, of which the p orbital along the axis of Vzz holds 0.83 electrons, and the two across it 0.92 each on average. These counts move charge from anions to cations, so they compare only between sites with like neighbours, and to about 0.03 electron. In our tests an imbalance of under 0.2 electron followed the gradient poorly. In a few test crystals an s electron was worth about +3.6 mm/s of shift, and a p electron −0.4."]}, "run_times": {"this_property": ["r²SCAN single point with electric field gradients, 2 runs (11 atoms): 22 s (512 k-points) and 63 s (1,152 k-points) on 16 vCPUs (Intel Xeon).", "r²SCAN single point (11 atoms, 512 k-points): 36 s on 16 vCPUs (Intel Xeon).", "Together these used 32 vCPU-minutes."]}}